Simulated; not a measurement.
{"formula": "CoCr2O4", "space_group": "Fd-3m", "property": "the electronic and static permittivities, Born charges and optical vibrations at Γ", "method": {"name": "the dielectric response, starting from the crystal as relaxed in PBE", "program": "our DFT code", "run_in": "PBE", "as_run": ["Our DFT code calculated the response to a field and the vibrations at Γ by perturbation theory in PBE, for the relaxed crystal, in its magnetic order and averaged over that order's domains."], "by_quantity": ["birefringence: PBE, of the electrons alone, at long wavelengths; in size", "refractive index: PBE, of the electrons alone, at long wavelengths"], "in_general": "Perturbation theory gives the electronic permittivity and, except in most magnets, the Born charges. Where it can't take the ground state's functional, another stands in. Harmonic vibrations give the ions' part. Against measurements, r²SCAN's electronic permittivity was typically 5% off (HSE06's 2%), at worst 31% high or 66% low, and the top frequency 3%. Across 120 crystals, r²SCAN's static permittivity was typically 4% off below 20, and 21% above. Our DFT code gives the electrons' response and force constants. A repeat uses VASP. Our own scripts take slopes where runs give only forces or Berry phases, impose symmetry and sum rules, find the modes, and apply Gonze and Lee's formulas.", "caveats": ["In our tests r²SCAN's ε∞ was 7% above measurement in GaAs, but 29% in Cu₂O, whose band edge has d states."]}, "notes": ["Our DFT code calculated the response to a field and the vibrations at Γ by perturbation theory in PBE, for the relaxed crystal, in its magnetic order and averaged over that order's domains."], "caution": "Some of these results are doubtful; see the notes after them.", "values": {"electronic_permittivity": 10.94, "static_permittivity": 17.4, "refractive_index": 3.307, "birefringence": 0, "lowest_optical_vibration_at_Γ_in_cm⁻¹": 181, "highest_vibration_at_Γ_without_the_longitudinal_shift_in_cm⁻¹": 616, "highest_vibration_at_Γ_with_the_longitudinal_shift_in_cm⁻¹": 616}, "structure": {"origin_choice": 2, "cell": {"a": 8.342}, "sites": [["Co", "8a", 0.125, 0.125, 0.125], ["Cr", "16d", 0.5, 0.5, 0.5], ["O", "32e", 0.2609, 0.2609, 0.2609]], "relaxed_in": "PBE", "starting_structure": "a measured one from the Crystallography Open Database"}, "notes_on_the_results": {"notes": ["Electronic permittivity ε∞, with the ions held: 10.94. Well below the gap and above the vibrations, the mean gives a refractive index of 3.307. In PBE, whose gaps are usually too narrow, the least direct gap is only 0.60 eV, so the index and the figures that follow from it may be too large. In our tests r²SCAN's ε∞ was 7% above measurement in GaAs, but 29% in Cu₂O, whose band edge has d states.", "Born charges in e, as means over directions: Co +2.47, Cr +3.17 (principal values +2.64, +2.64 and +4.24), O −2.20.", "Static permittivity, with the ions free and the cell held: 17.4. Of the 6.48 that the ions add to the mean, 4.63 comes from the vibration at 442 cm⁻¹ (kinetic energy 66% O and 34% Cr), 0.77 from that at 182 cm⁻¹ (52% Co, 33% Cr and 15% O) and 0.60 from that at 559 cm⁻¹ (80% O and 19% Cr). The polar vibrations' mean frequency, weighted by what each adds and taken over inverse squares, is 349 cm⁻¹.", "Optical vibrations at Γ, without the longitudinal shift, in cm⁻¹: 181 (×3), 182* (×3), 189 (×3), 273 (×2), 337* (×3), 401 (×3), 403, 416 (×3), 424 (×2), 442* (×3), 449 (×2), 470 (×3), 551 (×3), 559* (×3), 597, 616. Those marked * are infrared-active. The lowest one's kinetic energy is 94% Co, and the highest one's 100% O. With the field that a long polar wave brings, the polar vibrations reach 592 cm⁻¹ at most, so the highest frequency is still the 616 of one that isn't polar."], "on_the_method": {"caveats": ["In PBE, whose gaps are usually too narrow, the least direct gap is only 0.60 eV, so the index and the figures that follow from it may be too large."]}}, "run_times": {"this_calculation": ["Our DFT code, PBE DFPT Γ-point phonons, permittivity and Born charges with their ground state (14 atoms, 7×7×7 k-mesh, 8×8×8 k-mesh for the field's response in a reduced basis, spin-polarised): 7.3 min on 16 vCPUs (AMD EPYC)."]}}